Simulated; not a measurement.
{"title": "HCl breaking the Si–Si dimer bond of (*Si)₂(*SiH)SiH, on Si(100)-(2×1), with one H on each dimer atom (doped with P)", "sort": "cleavage of a dimer bond", "process": "chemical etching, by neutral molecules or atoms in a vacuum, with no ions, light or solvent", "equation": "(*Si)₂(*SiH)SiH + HCl(g) → (*Si)₂SiHCl + *SiH₂", "notation": "A star marks an atom that is bound to the rest of the solid, a dot a dangling bond, and (g) one molecule or atom in the gas.", "surface": "Si(100)-(2×1), with one H on each dimer atom. P took the place of one Si atom below the surface, two bonds from the reacting atom. The cell is neutral.", "molecules": ["HCl, hydrogen chloride"], "series": [{"series": "A molecule breaks one of a surface atom's bonds (the proton's relay: none; the surface: Si(100)-(2×1), with one H on each dimer atom; the site: 1; the bond: to *SiH (a dimer bond); the atom's end groups: H; the atom's bonds to the solid: 3; the dopant: P)", "what_changes": "the etchant", "here": "HCl"}, {"series": "A molecule breaks one of a surface atom's bonds (the etchant: HCl; the proton's relay: none; the surface: Si(100)-(2×1), with one H on each dimer atom; the site: 1; the atom's end groups: H; the atom's bonds to the solid: 3; the dopant: P; the kind of bond: one to the solid)", "what_changes": "the bond", "here": "to *SiH (a dimer bond)"}, {"series": "A molecule breaks one of a surface atom's bonds (the etchant: HCl; the proton's relay: none; the surface: Si(100)-(2×1), with one H on each dimer atom; the site: 1; the bond: to *SiH (a dimer bond); the atom's end groups: H; the atom's bonds to the solid: 3)", "what_changes": "the dopant", "here": "P"}], "method": {"slab": "The slab was cut from the bulk crystal, with 7 atomic layers and an H-capped back. The lowest 2 layers and their H are held. For this record DFT relaxed all but the 32 held atoms of the slab's 80 (Si₅₅PH₂₄), in a periodic cell of 10.87 by 10.87 Å at 90° (1.18 nm²) that is 25 Å high. The cell's sides and the held atoms' places were set beforehand, with our DFT code, another plane-wave PAW code.", "dft": "Plane-wave PAW DFT in VASP 6.6.1, with a cutoff of 500 eV, a 2×2 mesh of k-points shifted from Γ by 0.5 and 0.5 of a step, Gaussian smearing of 0.01 eV and a dipole correction. Each gas is one molecule in a box, at the same cutoff. The PAW datasets are VASP's Cl_h, H_GW, P_h and Si, whose projectors are applied in real space on slabs. Structures were converged on r²SCAN+rVV10's own forces, to 0.03 eV/Å unless a doubt says otherwise, by our optimiser, in which a learned potential only chooses the next point. Each energy is then a single point from a fresh start, with its total moment held at a whole number. Where a closed shell on a slab had orbitals that polarise easily, or a narrow gap, a start with opposed moments was tried too, and a triplet if that won, if the gap was narrow or, in r²SCAN+rVV10, if one atom had filled and empty levels close together. A molecule with a small gap was tried at other total moments. Other methods began from r²SCAN+rVV10's moments, and on a slab kept an open shell's total. The lowest state is given, and that search can miss a lower one. The values in HSE06-D3(BJ), rev-vdW-DF2 and RPBE are such single points on r²SCAN+rVV10's structures, and not those methods' own minima or saddles. RPBE has no dispersion term, so can put a state that dispersion binds, as it does a large adsorbed molecule, far too high. Short launches in RPBE start each run, seed its spins, and print the charges of r²SCAN+rVV10's orbitals, which they then hold still. Their energies and forces, of which VASP can warn, aren't used. HSE06's exact exchange is on VASP's coarser grid (PRECFOCK = Fast), which by an estimate puts about 1% of such cases off by 0.02 to 0.05 eV, or over 10% of a small value.", "search": "Paths were searched with the potential PET-MAD (PET-MAD-S 1.6, learned from r²SCAN without spin), with D3(BJ) added. From 1 choice of reacting atoms it relaxed 112 poses with the bonds half made, tried to climb from 16 of them to saddles, and drove the bonds from 10 other starts, and found 19 paths, repeats included. 3 of the lowest paths were then tried in DFT. The record gives one that runs downhill from the gas if there is one, and otherwise the lowest, preferring those without side reactions. Each saddle has a negative curvature in DFT, and was followed down on both sides. A lower path, or another reaction altogether, may exist. Any barrier between the gas and the path's start wasn't searched for in DFT. Beside those counts, a second search from 32 new starts, with another learned potential, offered DFT two further paths. The path that is given came from it. The lowest product was also sought by a second search, from new starts. DFT also relaxed an adsorbed form that an earlier search had met on this surface, for this step or another. That gave the adsorbed complex.", "zero_point_terms": "They are harmonic, from the vibrations of 10 atoms at and around the reacting bonds, with all the others held. DFT's are from central differences of 0.03 Å, which soften the turning of an X–H, so that a free H₂'s or HF's reads up to about 200i cm⁻¹. "}, "known_errors": ["Where 17 saddles from the same search were set against experiments, mostly for small molecules on silicon and metals, r²SCAN+rVV10's energy from the gas was off by 0.38 eV on average (70% of their mean size), and too low in 16. Against seven measured activation energies of eliminations from silanes, halodisilanes and germanes in the gas, r²SCAN+rVV10 with zero-point terms was off by 0.18 eV on average (8%), and missed our mark on the changes between like reactions (0.28 eV off, or about 100% of their mean size). On those molecules ωB97M-V (7%) and CCSD(T) (5%) met our marks. The highest step of one atom's removal didn't predict the measured activation energies of eight whole etches of Si and SiO₂, and missed our mark. Three of those, all by halogens or their atoms, had a stage for which no path to a stable product was found, and the other five were off by 0.8 eV on average (about 80%). These checks, and any counts of repeated searches, are from calculations in our DFT code, another code. The quickest 26 of 28 steps that were searched afresh in both codes had the same sort of outcome, though in one a search found only a part of the path. Their r²SCAN+rVV10 barriers and other energies differed by a mean 0.018 eV (under 2%), and by at most 0.05 eV but for two reaction energies (0.13 and 0.28 eV), whose searches probably found different products. The other 2 weren't compared.", "In a random 44 steps with a whole barrier, a harder search from another seed moved that by a mean 0.04 eV (3%), and lowered no highest saddle by over 0.05 eV, but in two it found only a barrier 0.3 or 0.5 eV (5 or 48%) higher. Of eight with a partial or stray path, it lowered one by 1.05 eV (75% of those barriers' mean). Of 11 with no barrier, it gave a saddle in one. ", "Energies are electronic ones, extrapolated to no smearing, with no zero-point, thermal or entropy terms and no spin–orbit coupling. They hold for this slab and coverage, and the slab's size wasn't varied for this case.", "One dopant atom in so small a slab is very heavy doping (about 2% of its Si atoms), with no depletion layer. Where its carrier leaves the band for the reacting site, the k-mesh is coarse: in our DFT code a finer one lowered two such barriers on B-doped Si by 0.09 eV (6%). "], "doubts": ["This is the flat monohydride, whereas a wafer that was last cleaned in HF is rougher and richer in H.", "Some of these results are doubtful; see the notes after them."], "reacting_bonds": {"mechanism_searched": "The reacting Si atom gains Cl, and the Si atom from which it parts gains H.", "site_and_mechanism": "directly", "bonds_to_form": ["Si49–Cl81", "Si52–H82"], "bonds_to_break": ["Cl81–H82", "Si49–Si52"]}, "outcome": "One saddle was found on the path.", "values": [{"quantity": "barrier", "definition": "The energy of the saddle less that of the adsorbed complex. The path itself starts 0.04 eV above the latter, and no barrier between those two was calculated.", "eV": {"r²SCAN+rVV10": 1.29, "HSE06-D3(BJ)": 1.43, "rev-vdW-DF2": 1.19, "RPBE": 1.26}, "agreement": "The slab's 3 methods with dispersion span 0.24 eV, or 19% of r²SCAN+rVV10's value.", "zero_point_term_to_add_eV": {"r²SCAN+rVV10": -0.14}}, {"quantity": "saddle's energy from the gas", "definition": "The energy of the saddle less that of the reactants apart. It's negative where the saddle lies below the gas's level.", "eV": {"r²SCAN+rVV10": 1.1, "HSE06-D3(BJ)": 1.19, "rev-vdW-DF2": 0.99, "RPBE": 1.41}, "agreement": "The slab's 3 methods with dispersion agree on the sign, and span 0.20 eV, or 18% of r²SCAN+rVV10's value. RPBE, without dispersion, has the same sign as r²SCAN+rVV10.", "zero_point_term_to_add_eV": {"r²SCAN+rVV10": -0.11}}, {"quantity": "reverse barrier", "definition": "The energy of the saddle less that of the path's end.", "eV": {"r²SCAN+rVV10": 1.88, "HSE06-D3(BJ)": 1.94, "rev-vdW-DF2": 1.72, "RPBE": 1.65}, "agreement": "The slab's 3 methods with dispersion span 0.22 eV, or 12% of r²SCAN+rVV10's value.", "zero_point_term_to_add_eV": {"r²SCAN+rVV10": -0.17}}, {"quantity": "largest rise", "definition": "Each method's own largest rise from one state to a later one, between the reactants and the products, among the states that it calculated. In r²SCAN+rVV10 it's from the adsorbed complex to the saddle.", "eV": {"r²SCAN+rVV10": 1.29, "HSE06-D3(BJ)": 1.43, "rev-vdW-DF2": 1.19, "RPBE": 1.41}, "agreement": "The slab's 3 methods with dispersion span 0.24 eV, or 19% of r²SCAN+rVV10's value.", "zero_point_term_to_add_eV": {"r²SCAN+rVV10": -0.14}}, {"quantity": "adsorption energy", "definition": "The energy of the adsorbed complex less that of the reactants apart. It's negative where the gas binds, before it reacts. Only places near the reacting sites were searched.", "eV": {"r²SCAN+rVV10": -0.19, "HSE06-D3(BJ)": -0.24, "rev-vdW-DF2": -0.2, "RPBE": 0.15}, "agreement": "The slab's 3 methods with dispersion agree on the sign, and span 0.05 eV, or 26% of r²SCAN+rVV10's value. RPBE, without dispersion, has the opposite sign to r²SCAN+rVV10.", "zero_point_term_to_add_eV": {"r²SCAN+rVV10": 0.03}}, {"quantity": "reaction energy", "definition": "The energy of the path's end less that of the reactants apart. It's negative where the step releases energy. The product is the minimum in which this path ends, and may not be the lowest.", "eV": {"r²SCAN+rVV10": -0.78, "HSE06-D3(BJ)": -0.75, "rev-vdW-DF2": -0.73, "RPBE": -0.24}, "agreement": "The slab's 3 methods with dispersion agree on the sign, and span 0.05 eV, or 6% of r²SCAN+rVV10's value. RPBE, without dispersion, has the same sign as r²SCAN+rVV10.", "zero_point_term_to_add_eV": {"r²SCAN+rVV10": 0.07}}], "notes": ["A separate search over sites and conformers found no product of this equation alone that lies more than 0.05 eV below this path's.", "HSE06-D3(BJ)'s values, and any that build on them, are less sure for the surface before the step, the path's end and the adsorbed complex, where r²SCAN+rVV10's gap is under 0.3 eV, since exact exchange on so few k-points can open a false gap."], "states": {"about": "All of these are r²SCAN+rVV10's, unless a key names another method. An atom's number is its place in the cell, and a bonded neighbour is any atom within about 1.3 times the sum of the covalent radii, which at a saddle can be a mere contact. Energies count from the surface before the step, with any arriving gas far away. An imaginary wavenumber is from DFT's curvature along a direction that the optimiser's model gave, so its size is roughly a lower limit. Stiff vibrations are the harmonic ones above 1300 cm⁻¹, of the atoms around the reacting bonds alone. An atom's moment is that within its Voronoi cell. A slab's gap and edges are those of the whole thin slab at its k-points, surface states and underside included, so they aren't the material's own. Those points omit Γ, so they can overstate even the slab's gap, and serve only to compare states. Where a molecule has no bound empty level, its LUMO is a state of its box. The dipole is the whole cell's, and is positive where its positive end is on top. Bader's charges are left out where their basins were doubtful, and on a slab with covalent bonds between like atoms, where their signs can mislead. Hirshfeld's are on another scale, and are usually several times smaller. ", "in_order": [{"state": "the surface before the step", "is": "a minimum", "lengths_Å": {"Si49–Si52": 2.39}, "stiff_vibrations_per_cm": [2155, 2161], "bonded_neighbours_Å": {"Si49": "H73 1.49, Si48 2.34, Si41 2.35, Si52 2.39", "Si52": "H76 1.49, Si43 2.34, Si44 2.35, Si49 2.39"}, "hirshfeld_charges_e": {"Si49": 0.07, "Si52": 0.07}, "moments_muB": {"cell": 1.0}, "gap_eV": {"r²SCAN+rVV10": 0.0, "HSE06-D3(BJ)": 0.0}, "dipole_e_Å": 0.07}, {"state": "the arriving gas", "is": "a molecule of HCl", "lengths_Å": {"Cl81–H82": 1.28}, "stiff_vibrations_per_cm": [2979], "bonded_neighbours_Å": {"Cl81": "H82 1.28", "H82": "Cl81 1.28"}, "hirshfeld_charges_e": {"Cl81": -0.11, "H82": 0.11}, "homo_lumo_gap_eV": {"r²SCAN+rVV10": 7.79, "HSE06-D3(BJ)": 8.3}}, {"state": "the adsorbed complex", "is": "a minimum off the path, the lowest that was found with the gas whole, which may lie at another site", "energy_eV": -0.19, "lengths_Å": {"Cl81–H82": 1.29, "H82–H80": 1.79, "H82–Si56": 2.87}, "stiff_vibrations_per_cm": [2158, 2177, 2774], "bonded_neighbours_Å": {"Si56": "H80 1.50, Si47 2.35, Si48 2.35, Si51 2.40", "H80": "Si56 1.50", "Cl81": "H82 1.29", "H82": "Cl81 1.29"}, "hirshfeld_charges_e": {"Si56": 0.07, "H80": -0.07, "Cl81": -0.06, "H82": 0.08}, "moments_muB": {"cell": 1.0}, "gap_eV": {"r²SCAN+rVV10": 0.0, "HSE06-D3(BJ)": 0.0}, "dipole_e_Å": 0.0}, {"state": "the path's start", "is": "a minimum", "energy_eV": -0.15, "lengths_Å": {"Si49–Cl81": 4.01, "Si52–H82": 2.89, "Cl81–H82": 1.29, "Si49–Si52": 2.39}}, {"state": "the saddle", "is": "a saddle", "energy_eV": 1.1, "lengths_Å": {"Si49–Cl81": 3.09, "Si52–H82": 1.71, "Cl81–H82": 1.63, "Si49–Si52": 3.16}, "angles_deg": {"H82–Cl81–Si49": 57, "Si52–Si49–Cl81": 63, "Cl81–H82–Si52": 160, "Si49–Si52–H82": 55}, "imaginary_wavenumber_per_cm": 576, "stiff_vibrations_per_cm": [2027, 2168], "bonded_neighbours_Å": {"Si49": "H73 1.49, Si48 2.33, Si41 2.34", "Si52": "H76 1.51, H82 1.71, Si43 2.35, Si44 2.35", "Cl81": "H82 1.63", "H82": "Cl81 1.63, Si52 1.71"}, "hirshfeld_charges_e": {"Si49": 0.09, "Si52": 0.04, "Cl81": -0.21, "H82": -0.03}, "moments_muB": {"cell": 1.0, "Si49": 0.44}, "gap_eV": {"r²SCAN+rVV10": 0.76, "HSE06-D3(BJ)": 1.13}, "dipole_e_Å": -0.62}, {"state": "the path's end", "is": "a minimum", "energy_eV": -0.78, "lengths_Å": {"Si49–Cl81": 2.07, "Si52–H82": 1.48, "Cl81–H82": 2.68, "Si49–Si52": 4.23}, "stiff_vibrations_per_cm": [2153, 2155, 2238], "bonded_neighbours_Å": {"Si49": "H73 1.49, Cl81 2.07, Si48 2.34, Si41 2.35", "Si52": "H82 1.48, H76 1.49, Si43 2.34, Si44 2.34", "Cl81": "Si49 2.07", "H82": "Si52 1.48"}, "hirshfeld_charges_e": {"Si49": 0.15, "Si52": 0.12, "Cl81": -0.09, "H82": -0.08}, "moments_muB": {"cell": 1.0}, "gap_eV": {"r²SCAN+rVV10": 0.0, "HSE06-D3(BJ)": 0.04}, "dipole_e_Å": -0.04}]}, "structures": {"about": "Positions in Å of the reacting groups and the atoms that hold them, with the vacuum along +z. The minima and saddles are r²SCAN+rVV10's. The slab is periodic in its plane, so two bonded atoms may be printed a cell apart.", "the path's start": "Si41 4.18 6.70 13.59; Si43 3.99 1.42 13.70; Si44 6.71 4.18 13.59; Si48 1.42 3.99 13.70; Si49 3.24 4.94 14.84; Si52 4.93 3.25 14.81; H73 2.95 5.44 16.22; H76 5.43 2.95 16.20; Cl81 2.91 2.79 18.20; H82 4.00 2.88 17.53", "the saddle": "Si41 4.14 6.71 13.66; Si43 4.05 1.43 13.76; Si44 6.69 4.14 13.68; Si48 1.42 4.02 13.78; Si49 3.06 5.14 15.01; Si52 5.29 2.90 15.11; H73 2.54 5.95 16.14; H76 6.38 2.03 15.69; Cl81 2.86 3.08 17.31; H82 4.17 3.22 16.36"}, "notes_on_the_results": {"doubts": ["In the surface before the step, the path's start, the path's end and the adsorbed complex the slab has no gap over its k-points, as where a carrier spreads through it, so its total moment is only the one that was imposed. "]}, "run_times": ["r²SCAN+rVV10 relaxation in VASP, with the learned potential PET-MAD choosing the steps (80 atoms): 1,114 s on 16 vCPUs (AMD EPYC).", "r²SCAN+rVV10 single point in VASP, after a rough start in RPBE, 10 runs (80 to 82 atoms): 320 to 495 s each on 32 vCPUs (AMD EPYC, Intel Xeon).", "search for the step's paths with the learned potential PET-MAD and D3(BJ) (82 atoms): 2,083 s on 16 vCPUs (AMD EPYC).", "starts for a second search with the learned potential PET-MAD and D3(BJ) (82 atoms): 302 s on 8 vCPUs (AMD EPYC).", "searches for saddles and their ends with a learned potential, and not DFT (82 atoms): 69 s on one shared H100.", "single points on a second search's paths with the learned potential PET-MAD and D3(BJ) (82 atoms): 39 s on 4 vCPUs (AMD EPYC).", "r²SCAN+rVV10 relaxation in VASP, with the learned potential PET-MAD choosing the steps, 6 runs (80 to 82 atoms): 343 to 865 s each on 32 vCPUs (AMD EPYC, Intel Xeon).", "r²SCAN+rVV10 relaxation of a molecule in VASP, with the learned potential PET-MAD choosing the steps (2 atoms): 57 s on 8 vCPUs (AMD EPYC).", "r²SCAN+rVV10 single point of a molecule in VASP, after a rough start in RPBE (2 atoms): 91 s on 8 vCPUs (AMD EPYC).", "r²SCAN+rVV10 search for saddles and their ends in VASP, with the learned potential PET-MAD choosing the steps (82 atoms): 16,639 s on 32 vCPUs (AMD EPYC).", "search for the lowest product with the learned potential PET-MAD and D3(BJ) (82 atoms): 207 s on 16 vCPUs (AMD EPYC).", "first guesses at the step's saddles with the learned potential PET-MAD and D3(BJ) (82 atoms): 253 s on 16 vCPUs (AMD EPYC).", "relaxations with a learned potential, and not DFT (82 atoms): 25 s on one shared H100.", "checks of the proposed structures with the learned potential PET-MAD and D3(BJ) (82 atoms): 19 s on 8 vCPUs (Intel Xeon).", "rev-vdW-DF2 single point of a molecule in VASP, after a rough start in RPBE (2 atoms): 48 s on 8 vCPUs (AMD EPYC).", "RPBE single point of a molecule in VASP, after a rough start in RPBE (2 atoms): 26 s on 8 vCPUs (AMD EPYC).", "HSE06-D3(BJ) single point of a molecule in VASP, after a rough start in RPBE (2 atoms): 37 s on 8 vCPUs (AMD EPYC).", "rev-vdW-DF2 single point in VASP, after a rough start in RPBE, 4 runs (80 to 82 atoms): 332 to 571 s each on 16 vCPUs (AMD EPYC, Intel Xeon).", "RPBE single point in VASP, after a rough start in RPBE, 4 runs (80 to 82 atoms): 199 to 357 s each on 16 vCPUs (AMD EPYC).", "HSE06-D3(BJ) single point in VASP, after a rough start in RPBE, 4 runs (80 to 82 atoms): 1,037 to 1,783 s each on 32 vCPUs (AMD EPYC, Intel Xeon).", "r²SCAN+rVV10 force constants by finite differences in VASP, 4 runs (80 to 82 atoms): 6,939 to 11,564 s each on 32 vCPUs (AMD EPYC, Intel Xeon).", "r²SCAN+rVV10 force constants by finite differences in VASP (2 atoms): 359 s on 8 vCPUs (AMD EPYC)."]}